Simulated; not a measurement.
{"formula": "PbBr2", "space_group": "Pnma", "property": "the band gap in the modified Becke–Johnson potential, a semilocal stand-in for a hybrid", "method": {"name": "the mBJ potential, starting from the crystal as relaxed in r²SCAN+rVV10", "program": "VASP 6.6.1", "run_in": "mBJ", "in_general": "Tran and Blaha's potential (2009) is made for gaps. It is self-consistent on the ground state's structure and magnetic order, without spin–orbit coupling. In our tests against measured gaps, it erred by 0.2 eV without bias for 29 common s–p semiconductors, where r²SCAN was 0.55 too low. mBJ averaged 0.7 too low for wide-gap insulators, 0.4 for empty d shells and 1.3 for copper(I). Open d shells can be far off. VASP gives the potential and its levels, and our own scripts find the band edges.", "caveats": ["The authors of mBJ fitted its two parameters to the measured band gaps of 23 solids, and this crystal may have been among them."]}, "structure": {"cell": {"a": 8.004, "b": 4.725, "c": 9.581}, "sites": [["Pb", "4c", 0.2344, 0.25, 0.0895], ["Br", "4c", 0.0172, 0.25, 0.8384], ["Br", "4c", 0.1419, 0.25, 0.4206]], "relaxed_in": "r²SCAN+rVV10", "starting_structure": "a measured one from the Crystallography Open Database"}, "values": {"band_gap_in_mBJ_in_eV": 4.19, "excess_of_the_least_direct_gap_over_the_band_gap_in_mBJ_in_eV": 0.09}, "notes_on_the_results": {"notes": ["Band gap in mBJ, by VASP, on the structure that r²SCAN+rVV10 gave: 4.19 eV, indirect, from a point near k = (0, 0.4, 0.33) to a point near k = (0.35, 0, 0.41). The least direct gap is 4.28 eV, at a point near k = (0.34, 0, 0.36). Here k is in the reciprocal axes of the conventional cell.", "The potential's strength c, which follows from the cell's mean of |∇ρ|/ρ, is 1.29. Becke and Johnson's own potential has c = 1.", "Band gap in r²SCAN+rVV10 itself, by our DFT code in the ground state: 3.54 eV, indirect, from a point near k = (0.39, 0.45, 0.03) to a point near k = (0.37, 0, 0.41)."]}, "run_times": {"this_calculation": ["VASP, mBJ ground state and band-edge search (12 atoms, 45 k-points): 56 min on 16 vCPUs (AMD EPYC)."]}}